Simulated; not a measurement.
{"formula": "Li2CaGeO4", "space_group": "I-42m", "property": "point defect", "of": {"defect": "Ca on Li's site"}, "method": {"name": "HSE06 supercell at one k-point, with the atoms held where r²SCAN left them after a search in PBEsol, and corrected for its size", "program": "VASP 6.6.1, with our DFT code for the band gap and the permittivities, and pydefect 0.10.1 for the correction"}, "notes": ["Charges from +1 to −1 were calculated, in a supercell of 64 atoms whose images lie 9.8 Å apart. There, at one mean-value k-point, away from Γ, VASP relaxed eleven defect structures with PBEsol, and then, with r²SCAN, the best at each charge that the defect held. A relaxation stops, often at its first step in the second functional, once it is predicted to gain under 4 meV more in the first or 8 meV in the second, and that gain is counted. One that runs out of steps may have up to 50 meV left. The size correction (after Kumagai and Oba) uses a static permittivity of 8.2 to 12.1 by axis.", "This Ca has its usual valence at a charge of +1, so at −1 the last electrons may be trapped on the host's atoms beside it. Only the nearest neighbours are listed, so longer bonds may be left out.", "The remaining notes are on the crystal's structure and ground state.", "The gap in r²SCAN is typically 20 to 30% too narrow, by our tests."], "caution": "Some of these results are doubtful; see the notes after them.", "values": {"host_band_gap_eV": 6.17, "stable_charges": null, "transition_levels": [{"charges": "+1/-1", "above_valence_band_eV": null, "below_conduction_band_eV": null}]}, "structure": {"cell": {"a": 5.124, "c": 6.583}, "sites": [["Li", "4d", 0, 0.5, 0.25], ["Ca", "2a", 0, 0, 0], ["Ge", "2b", 0, 0, 0.5], ["O", "8i", 0.2019, 0.2019, 0.3508]], "relaxed_in": "r²SCAN", "starting_structure": "a measured one from the Crystallography Open Database"}, "ground_state": {"method": "r²SCAN", "program": "our DFT code", "energy_above_hull_meV_per_atom": 0, "magnetic_order": "none"}, "notes_on_the_results": {"notes": ["VASP then ran HSE06 on three of the defect's structures and on the perfect cell, with the atoms held. Those are the states that were stable in r²SCAN or might become so, and the hybrid hasn't tested any other charge. The valence-band top is the perfect cell's highest level, moved by r²SCAN's step from its k-point to the true top, and the gap of 6.2 eV is HSE06's by our DFT code.", "As the Fermi level rises through the gap, the defect's charge seems to go from +1 to −1. (+1/−1) isn't settled: at a charge of 0, the study in r²SCAN, with self-interaction taken out, traps its electron, and the hybrid binds it less than that study does, and by under 0.6 eV if at all, on a structure from that study. Whatever that state's energy, the charges +1 and −1 cross 5.22 eV above the valence-band top and 0.96 eV below the conduction-band bottom, so the donor level is at least that deep. The charge of −1 may not be stable at all, since the state at a charge of 0 may lie lower.", "Counting from the valence-band top, the study from r²SCAN's energies, in the same gap, has (+1/0) at 5.12 eV; (0/−1) at 5.21 eV. That study's energy at a charge of 0 isn't plain r²SCAN's, whose self-interaction tends to spread a carrier. The trapped electron's energy is taken from its orbital, as calculated in the same structure without that carrier. Not all of that study's levels are settled.", "At a charge of +1, it has 4 O at 2.19 Å, where Li had 4 O at 1.96 Å. At a charge of −1, it has 6 O at 2.20 to 2.49 Å, where Li had 4 O at 1.96 Å, and lies 0.3 Å off the site, and 2 O atoms have moved 0.8 to 1.0 Å towards the defect's site.", "With self-interaction taken out, the study in r²SCAN traps an electron 1.05 eV from the conduction-band bottom, at a charge of 0. Methods can differ by half an eV or more on such a carrier, even on one structure.", "These further numbers aren't settled. A state at a charge of 0 isn't counted, since a carrier is bound less than in r²SCAN with its self-interaction taken out. If it is counted, then by HSE06's own states, at +1, 0 and −1, the metastable (+1/0) lies 0.32 eV below the conduction-band bottom.", "HSE06 often makes so wide a gap too narrow, by a few tenths of an eV or, in the widest, by over 2 eV, so levels may lie further from one edge or both than is given, and one just inside the true gap may be missed."], "on_the_method": {"known_error": "This sort of defect wasn't checked systematically, but donors' levels deeper than 0.1 eV were 0.3 eV from measured ones on average, and anion vacancies' 0.5 eV."}}, "run_times": {"this_property": ["Our DFT code, r²SCAN single point (8 atoms, 5×5×5 k-mesh): 5 s on 4 vCPUs (AMD EPYC).", "Our DFT code, HSE06 single point with band energies (8 atoms, 75 k-points, bands at 3 k-points): 18 s on 16 vCPUs (AMD EPYC).", "Our DFT code, r²SCAN single point with band energies (8 atoms, 6×6×6 k-mesh, bands at 4 k-points): 7 s on 4 vCPUs (AMD EPYC).", "Our DFT code, r²SCAN DFPT Γ-point phonons, permittivity and Born charges with their ground state (8 atoms, 5×5×5 k-mesh, further k-points of its own for the field's response): 22 s on 4 vCPUs (AMD EPYC).", "pydefect, finite-size charge corrections, 15 runs: 2 to 3 s each on 4 vCPUs, summing to 32 s.", "Its runs, timed or not, include those on the perfect crystal, and the semilocal search for the defect's structures."]}}